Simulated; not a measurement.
{"formula": "KNa2LiH4", "space_group": "Cmcm", "property": "spin–orbit splittings at the band edges", "method": {"name": "r²SCAN with spin–orbit coupling", "program": "dft", "known_error": "In our tests on 11 semiconductors with no atom heavier than tellurium, r²SCAN's split-off energies were typically 5% under the measured ones (in Carrier and Wei, arXiv:cond-mat/0403409), while its gaps are usually too narrow, and its spin splittings have had only one test against measurement (Sakano et al., arXiv:1205.3005)."}, "notes": ["The bands, and so the gap, were made self-consistent with spin–orbit coupling, with no atom moved.", "The crystal has an inversion, which with time reversal keeps every level twofold, so no band's spins are split.", "Coordinates of k are in the reciprocal axes of the conventional cell.", "The remaining notes are on the crystal's structure and ground state.", "The gap in r²SCAN is typically 20 to 30% too narrow, by our tests."], "structure": {"cell": {"a": 3.449, "b": 11.771, "c": 11.597}, "sites": [["K", "4c", 0, 0.102, 0.25], ["Na", "8f", 0, 0.3662, 0.0431], ["Li", "4c", 0, 0.8314, 0.25], ["H", "4a", 0, 0, 0], ["H", "4c", 0, 0.4105, 0.25], ["H", "8f", 0, 0.2589, 0.6218]], "relaxed_in": "r²SCAN", "starting_structure": "a calculated one from the Alexandria database"}, "values": {"r²SCAN_gap_without_the_coupling_eV": 4.29, "r²SCAN_gap_with_the_coupling_eV": 4.29, "valence_top_at": "near k = (0.44, 0, 0)", "conduction_bottom_at": "Γ", "valence_spin_splitting_meV": 0, "valence_spin_splitting_coefficient_α_eV_Å": 0, "conduction_spin_splitting_meV": 0, "conduction_spin_splitting_coefficient_α_eV_Å": 0}, "ground_state": {"method": "r²SCAN", "program": "dft", "energy_above_hull_meV_per_atom": 18, "magnetic_order": "none"}, "notes_on_the_results": {"notes": ["Without the coupling, neither edge is a threefold level that lies clear of the other bands, so no split-off energy is given."]}, "run_times": {"this_property": ["r²SCAN+SOC single point with band energies (16 atoms, 48 k-points, with a search for the band edges over many further k-points): 6 s on 16 vCPUs (AMD EPYC)."]}}